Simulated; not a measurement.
{"formula": "MnSnTe2", "space_group": "R-3m", "property": "phonon spectrum", "method": {"name": "harmonic phonons by finite displacements in r²SCAN+rVV10", "program": "The DFT code for the forces and phonopy 4.13 for the interpolation, with our own scripts for the force constants and sums", "known_error": "In our tests on crystals that r²SCAN makes magnetic metals, the highest optical frequency at Γ, without any longitudinal shift, was typically 4% from the measured one and at worst 19% (12 crystals), but it gave a stable ferromagnet (hcp Co) a large imaginary mode in two programs."}, "notes": ["The force constants are from frozen waves at 4 distinct wavevectors, on a superlattice that is at least 8 Å across.", "The electrons are smeared by 0.15 eV, which weakens any anomaly that comes from the Fermi surface.", "On a superlattice under 10 Å across the displacements may be off by 5% or more, since it has few of the long waves on which they rest.", "The sums over the modes are given whether or not the crystal survives to each temperature, and leave out anharmonicity, thermal expansion, the electrons' part and the spins' part.", "The k-points can move a metal's low modes far: in our tests a denser mesh raised one by half in one metal, and made a large imaginary one real in another.", "An instability that the Fermi surface causes between the calculated wavevectors could be missed, as could a weak one to a uniform strain.", "The Debye temperature is that of a Debye spectrum with the same mean frequency, and can lie far from the usual one, which rests on the sound waves.", "The dispersion's lines are in the reciprocal axes of the conventional cell, and run from Γ up to the wave that doubles the primitive cell. A point with * is interpolated, which is least sure for the lowest branches, and can make a real mode imaginary. On a superlattice under 10 Å across, a low mode with * can be off by half or more, as one was in our test of HfVGe.", "Wavevectors q are in the reciprocal axes of the conventional cell.", "The values leave out spin–orbit coupling.", "The remaining notes are on the crystal's structure and ground state.", "r²SCAN+rVV10 can give a metal moments that are too large, or that the real one lacks, and can choose the wrong order."], "caution": "Some of these results are doubtful; see the notes after them.", "structure": {"cell": {"a": 4.279, "c": 21.269}, "sites": [["Mn", "3a", 0, 0, 0], ["Sn", "3b", 0, 0, 0.5], ["Te", "6c", 0, 0, 0.2588]], "relaxed_in": "r²SCAN+rVV10", "starting_structure": "a calculated one from the Alexandria database"}, "values": {"has_imaginary_modes": false, "highest_frequency_cm-1": 164, "optical_frequencies_at_gamma_cm-1": [66, 66, 87, 93, 93, 116, 116, 119, 154], "frequencies_at_zone_boundary_cm-1": {"q = (0, 1/2, 1)": [42, 42, 61, 79, 84, 88, 90, 106, 114, 115, 116, 155], "q = (0, 0, 3/2)": [48, 48, 60, 60, 63, 63, 77, 79, 128, 128, 147, 161], "q = (1/2, 0, 1/2)": [55, 55, 65, 67, 76, 81, 96, 99, 114, 126, 127, 149]}, "dispersion_cm-1": {"(ζ, 0, 0)": {"ζ = 0": [0, 0, 0, 66, 66, 87, 93, 93, 116, 116, 119, 154], "ζ = 3/8*": [55, 57, 66, 68, 78, 79, 88, 102, 113, 122, 124, 145], "ζ = 3/4*": [47, 50, 65, 67, 80, 81, 83, 105, 118, 120, 136, 142], "ζ = 9/8*": [43, 44, 64, 65, 69, 71, 75, 97, 125, 126, 129, 156], "ζ = 3/2": [42, 42, 61, 79, 84, 88, 90, 106, 114, 115, 116, 155]}, "(ζ, ζ, 0)": {"ζ = 0": [0, 0, 0, 66, 66, 87, 93, 93, 116, 116, 119, 154], "ζ = 1/6*": [45, 58, 67, 73, 80, 84, 86, 93, 110, 125, 128, 132], "ζ = 1/4*": [61, 66, 69, 75, 76, 81, 91, 99, 110, 118, 134, 138], "ζ = 1/3*": [60, 69, 70, 73, 85, 86, 100, 100, 102, 119, 132, 134], "ζ = 1/2": [42, 42, 61, 79, 84, 88, 90, 106, 114, 115, 116, 155]}, "(0, 0, ζ)": {"ζ = 0": [0, 0, 0, 66, 66, 87, 93, 93, 116, 116, 119, 154], "ζ = 3/8*": [14, 14, 23, 65, 65, 89, 89, 95, 114, 118, 118, 158], "ζ = 3/4*": [27, 27, 45, 63, 63, 80, 80, 101, 118, 123, 123, 163], "ζ = 9/8*": [40, 40, 61, 61, 63, 70, 70, 90, 127, 127, 137, 164], "ζ = 3/2": [48, 48, 60, 60, 63, 63, 77, 79, 128, 128, 147, 161]}}, "density_of_states": {"bin_width_cm-1": 10, "percent_of_modes": [0, 0, 0, 1, 3, 9, 16, 12, 13, 7, 8, 8, 12, 6, 4, 1, 0]}, "mean_frequency_cm-1": 91, "mean_frequency_by_element_cm-1": {"Mn": 116, "Sn": 79, "Te": 86}, "debye_temperature_of_the_mean_frequency_K": 175, "widest_gap_cm-1": 0, "zero_point_energy_meV_per_atom": 17.0, "vibrational_free_energy_meV_per_atom": {"50 K": 16, "100 K": 8, "200 K": -23, "298 K": -67, "600 K": -244, "1000 K": -538}, "vibrational_entropy_J_per_K_mol_atoms": {"50 K": 8.6, "100 K": 21.3, "200 K": 37.3, "298 K": 47.0, "600 K": 64.2, "1000 K": 76.9}, "isochoric_heat_capacity_J_per_K_mol_atoms": {"50 K": 14.6, "100 K": 21.4, "200 K": 24.0, "298 K": 24.5, "600 K": 24.8, "1000 K": 24.9}, "isochoric_specific_heat_at_298_K_J_per_g_K": 0.229, "mean_on_site_force_constant_N_per_m": {"Mn": 46, "Sn": 48, "Te": 60}, "rms_displacement_along_one_axis_at_298_K_Å": {"Mn": 0.118, "Sn": 0.115, "Te": 0.103}, "rms_displacement_along_one_axis_at_0_K_Å": {"Mn": 0.054, "Sn": 0.045, "Te": 0.041}, "rms_displacement_by_axis_at_298_K_Å": {"Mn": {"c": 0.124, "perpendicular to c": 0.114}, "Sn": {"c": 0.116, "perpendicular to c": 0.115}, "Te": {"c": 0.105, "perpendicular to c": 0.102}}}, "ground_state": {"method": "r²SCAN+rVV10", "program": "dft", "energy_above_hull_meV_per_atom": 54, "magnetic_order": "antiferromagnetic"}, "notes_on_the_results": {"notes": ["The zone's boundary is listed only where a wave doubles the cell. The softest mode there has 44% of its kinetic energy on Sn, 40% on Te and 16% on Mn. Sn moves furthest.", "The spectrum has no gap wider than 6 cm⁻¹.", "It's calculated as a metal, without LO–TO splitting, so if the real crystal has a gap, the top of each band of modes may be too low.", "The forces are those of its calculated antiferromagnetic order at 0 K.", "The remaining notes are on the crystal's structure and ground state.", "A non-collinear magnetic order, of which none was calculated, is likely to be lower."]}, "run_times": {"this_property": ["r²SCAN+rVV10 single point, 19 runs (spin-polarised): from 41 s (8 atoms, 784 k-points) to 6.1 min (16 atoms, 392 k-points) on 16 vCPUs, summing to 60 min.", "phonopy, phonon spectrum and thermal properties from given force constants (4 atoms): 2 s on 4 vCPUs (Intel Xeon).", "phonopy, phonon density of states from given force constants (4 atoms): 1 s on 4 vCPUs (Intel Xeon).", "phonopy, phonon dispersion from given force constants (4 atoms): 1 s on 4 vCPUs (Intel Xeon).", "Together these used 16 vCPU-hours."]}}